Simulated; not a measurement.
{"formula": "MgCdTe2", "space_group": "P3m1", "property": "large polarons", "method": {"name": "r²SCAN+rVV10, by Fröhlich's model and Feynman's solution of it, from the band masses, the Born charges and the vibrations at Γ, with the response to a field in r²SCAN", "program": "dft", "known_error": "In our tests on six simple semiconductors and halides, the electrons' coupling lay within 20% of the value that follows from measurements in five (listed by Devreese, arXiv:cond-mat/0004497) and was half of it in CuCl (whose measured phonon we took from memory), and holes, edges of d or f bands and compounds of Pb, Bi or Po weren't tested."}, "notes": ["Spin–orbit coupling is left out. Where an edge is made of the levels of Te, other than s levels, it can change that carrier's mass severalfold, and the other values change with the mass.", "Masses are in electron masses, at the polar phonons' energy from each band edge, and α is the Fröhlich coupling. The model leaves out short-range forces, which can trap a carrier whatever its α.", "Here k is in the reciprocal vectors of the cell that is given.", "The remaining notes are on the crystal's structure and ground state.", "The gap in r²SCAN+rVV10 is typically 20 to 30% too narrow, by our tests.", "With spin–orbit coupling a gap in r²SCAN+rVV10 is usually too narrow, so it needn't be nearer the real one than the gap without."], "caution": "Some of these results are doubtful; see the notes after them.", "values": {"electron_frohlich_coupling": null, "electron_polaron_binding_meV": null, "electron_polaron_mass_m_e": null, "hole_frohlich_coupling": null, "hole_polaron_binding_meV": null, "hole_polaron_mass_m_e": null, "mean_longitudinal_polar_phonon_meV": null}, "structure": {"cell": {"a": 4.405, "c": 7.344}, "sites": [["Mg", "1a", 0, 0, 0], ["Cd", "1b", "1/3", "2/3", 0.4666], ["Te", "1b", "1/3", "2/3", 0.841], ["Te", "1c", "2/3", "1/3", 0.2866]], "relaxed_in": "r²SCAN+rVV10", "starting_structure": "a calculated one from the Alexandria database"}, "ground_state": {"method": "r²SCAN+rVV10", "program": "dft", "energy_above_hull_meV_per_atom": 77, "magnetic_order": "none"}, "notes_on_the_results": {"notes": ["A polar vibration is so soft that the coupling depends on small errors in the forces. The lowest polar one lies at 21 cm⁻¹, and its kinetic energy is 74% Te, 14% Cd and 12% Mg. Adding (2.5 meV)² to the square of each vibration's energy changes the coupling by more than our limit of 8%.", "ε∞ is 7.72 and ε₀ is too large to be sure of, and 1/ε∞ − 1/ε₀, as a mean over directions, is 0.0926. The longitudinal polar modes that screen most lie between 4 and 32 meV. One mean stands for them only roughly. Of all this, only ε∞ counts as a value.", "Electrons, at a point near k = (0.46, 0, 0.37): the conductivity mass is 0.30, and α uses ⟨√m⟩² = 0.32. Summed over the polar modes, α is 1.80, and with a mean phonon of 14 meV the length √(ħ/2mω) is 29.7 Å. The polaron is bound by 25.2 meV, and its mass is 0.43. By direction and band, the masses run from about 0.20 to 0.60 or more, so one mass stands for them only roughly. Another valley at Γ, 0.11 eV further from the gap, is left out. None of these numbers for the electrons counts as a value, since they rest on that soft vibration.", "Holes, at Γ: the conductivity mass is 2.6, and α uses ⟨√m⟩² = 1.8, over 2 bands. Summed over the polar modes, α is 4.43, and with a mean phonon of 14 meV the length √(ħ/2mω) is 12.3 Å. The polaron is bound by 64.2 meV, and its mass is 11. With the band's anisotropy, the coupling is taken to add to the polaron's mass as α = 5.20 would in a round band. The bands' mixing, which is left out, would make the polaron heavier. By direction and band, the masses run from about 0.26 to 8.6 or more, so one mass stands for them only roughly. None of these numbers for the holes counts as a value, since they rest on that soft vibration.", "In this method a strain lowers the structure's energy, so it is mechanically unstable, and these values are for it undistorted.", "The remaining notes are on the crystal's structure and ground state.", "Another structure of this formula, one from the Materials Project in space group R3m, lies 75 meV per atom below the crystal."]}, "run_times": {"this_property": ["r²SCAN+rVV10 finite-difference Γ-point phonons with their ground state (4 atoms, 144 k-points): 17 s on 16 vCPUs (AMD EPYC).", "r²SCAN DFPT permittivity and Born charges with their ground state (4 atoms, 144 k-points, 405-point k-mesh for the density and further k-points of its own for the field's response): 74 s on 4 vCPUs (Intel Xeon).", "r²SCAN+rVV10 single point with band energies, 5 runs (4 atoms, 75 k-points): from 5 s (bands at 1 k-point) to 15 s (bands at 197 k-points) on 4 vCPUs, summing to 39 s.", "Together these used 12 vCPU-minutes."]}}